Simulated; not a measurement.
{"formula": "K3MnH5", "space_group": "I4/mcm", "property": "orbital make-up of the electronic states", "method": {"name": "r²SCAN, with Löwdin's projections of the states", "program": "our DFT code", "known_error": "In our tests on 61 crystals, our DFT code and VASP agreed within 0.05 eV on a centre and 1 point on a share nine times in ten, but another choice of orbitals often changes a share by 10 to 60% of itself, and typically moves a centre by 0.1 eV, or by 0.3 for an early metal's d and 0.7 for a metal's p."}, "notes": ["Our DFT code projects the states on free atoms' orbitals, made orthogonal by Löwdin's method, and our own script averages over energy, so counts and shares are approximate.", "A shell's centre is the mean energy of the middle 80% of its filled states, over all its element's atoms, and its marks are the means around their 10% and 90% points. Its count includes its share of the bonds, so a formally empty shell has one too.", "Energies are from the valence-band top, and states are counted down to −12 eV, or −17 for K 3p. A shell may have gaps between its marks, so its centre is a mean and needn't be a level. Weight in a distant band can pull a mark far out, and the centre too.", "The shares of the highest filled and the lowest empty state are means over any states that are degenerate with them. Those within 0.3 eV can differ, since a flatter band nearby can outweigh that state.", "The rest of the states lies in shells that aren't named, such as most elements' outer s, or in no orbital, as between the atoms. Most metals' empty p shells aren't projected on, so their neighbours' counts and shares take in part of that weight.", "The remaining notes are on the crystal's structure and ground state.", "r²SCAN can choose the wrong magnetic order, or give one to a crystal that really has none."], "caution": "The crystal's structure or ground state is in some doubt; see the notes after the results.", "values": {"filled_shells": {"K 3p": {"electrons_per_atom": 6.0, "centre_eV": -13.18, "lower_mark_eV": -13.4, "upper_mark_eV": -13.0}, "Mn 3d": {"electrons_per_atom": 5.3, "centre_eV": -2.12, "lower_mark_eV": -3.1, "upper_mark_eV": -0.3}, "H 1s": {"electrons_per_atom": 1.5, "centre_eV": -1.59, "lower_mark_eV": -3.5, "upper_mark_eV": -0.1}}, "shares_within_0.3_eV_of_the_valence_band_top_percent": {"H 1s": 65, "Mn 3d": 23, "the rest": 12}, "shares_within_0.3_eV_of_the_conduction_band_bottom_percent": {"Mn 3d": 74, "H 1s": 3, "the rest": 22}, "shares_of_the_highest_filled_state_percent": {"H 1s": 70, "Mn 3d": 22, "the rest": 8}, "shares_of_the_lowest_empty_state_percent": {"Mn 3d": 73, "the rest": 27}}, "structure": {"cell": {"a": 7.532, "c": 11.615}, "sites": [["K", "4a", 0, 0, 0.25], ["K", "8h", 0.182, 0.682, 0], ["Mn", "4b", 0, 0.5, 0.25], ["H", "4c", 0, 0, 0], ["H", "16l", 0.1297, 0.6297, 0.3434]], "relaxed_in": "r²SCAN", "starting_structure": "a calculated one from the Materials Project"}, "ground_state": {"method": "r²SCAN", "program": "our DFT code", "energy_above_hull_meV_per_atom": 0, "magnetic_order": "antiferromagnetic"}, "notes_on_the_results": {"notes": ["The highest energy at which K 3p holds most of the states is −12.93 eV, and the next band begins 8.50 eV above that.", "The remaining notes are on the crystal's structure and ground state.", "Without a U, the gap in r²SCAN of a compound with moments on an open d shell can be several times too narrow."]}, "run_times": {"this_property": ["Our DFT code, r²SCAN single point with density of states (18 atoms, 5×5×5 k-mesh, 10×10×10 k-mesh for the density of states, spin-polarised): 57 s on 16 vCPUs (AMD EPYC)."]}}